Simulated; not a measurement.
{"formula": "C14H12Co3N2O12", "space_group": "P-1", "property": "effective masses", "method": {"name": "r²SCAN+rVV10 without spin–orbit coupling or phonons, as the bare bands' conductivity masses, averaged over each edge's carriers at 300 K", "program": "The DFT code and BoltzTraP2 26.3.1", "known_error": "We have no test on magnets or on bands as narrow as its electrons' and holes', whose masses depend strongly on the functional, and whose real carriers often hop as small polarons."}, "notes": ["A carrier's mass is the harmonic mean over directions.", "The distance to the next band is the least at one k-point, among the states within 0.1 eV of the edge.", "A density-of-states mass is that of one band with both spins which would hold as many carriers.", "The moments are held in their order, which a real crystal may have lost at 300 K. Another order, even of nearly the same energy, can halve or double a heavy mass.", "Values are capped at 50 mₑ. A heavier mass is only rough, and the interpolation's noise can make it far too light.", "Coordinates of k are in the reciprocal axes of the conventional cell.", "The remaining notes are on the crystal's structure and ground state.", "Without a U, the gap in r²SCAN+rVV10 of a compound with moments on an open d shell can be several times too narrow.", "r²SCAN+rVV10 can choose the wrong magnetic order, or give one to a crystal that really has none."], "caution": "Some of these results are doubtful; see the notes after them.", "structure": {"cell": {"a": 6.525, "b": 6.689, "c": 9.831, "alpha": 76.8, "beta": 72.05, "gamma": 77.14}, "sites": [["N", "2i", 0.2012, 0.6897, 0.643], ["H", "2i", 0.045, 0.3135, 0.4457], ["H", "2i", 0.2456, 0.6763, 0.9573], ["H", "2i", 0.2584, 0.1523, 0.1644], ["H", "2i", 0.3324, 0.3125, 0.0313], ["H", "2i", 0.2983, 0.2017, 0.5399], ["H", "2i", 0.4695, 0.6985, 0.7104], ["Co", "1a", 0, 0, 0], ["Co", "2i", 0.0381, 0.5267, 0.8409], ["C", "2i", 0.1199, 0.7169, 0.5293], ["C", "2i", 0.1382, 0.781, 0.2665], ["C", "2i", 0.2389, 0.7694, 0.3862], ["C", "2i", 0.3903, 0.1839, 0.7904], ["C", "2i", 0.4064, 0.7221, 0.6171], ["C", "2i", 0.4543, 0.7982, 0.3593], ["C", "2i", 0.4648, 0.2219, 0.5221], ["O", "2i", 0.0179, 0.649, 0.2857], ["O", "2i", 0.0893, 0.6873, 0.9762], ["O", "2i", 0.1782, 0.9232, 0.1569], ["O", "2i", 0.2791, 0.2989, 0.138], ["O", "2i", 0.2952, 0.0299, 0.8393], ["O", "2i", 0.3587, 0.342, 0.8497]], "relaxed_in": "r²SCAN+rVV10", "starting_structure": "a measured one from the Crystallography Open Database"}, "values": {"electron_mass_mₑ": 4.3, "electron_masses_by_direction_mₑ": {"at 5° from [111]": 2.7, "at 6° from [11−1]": 3.4, "at 10° from [1−10]": 31}, "electron_density_of_states_mass_mₑ": 3.1, "effective_density_of_conduction_states_at_300_K_per_cm3": 1.3e+20, "conduction_bottom_at": "zone-boundary point k = (0, 0.5, 0)", "distance_to_the_next_conduction_band_of_its_spin_eV": 0.11, "distance_to_the_conduction_bottom_of_the_other_spin_eV": 0.32, "hole_mass_mₑ": "over 50", "hole_masses_by_direction_mₑ": {"at 6° from [1−10]": 29, "at 18° from [11−1]": "over 50", "at 14° from [111]": "over 50"}, "hole_density_of_states_mass_mₑ": 12, "effective_density_of_valence_states_at_300_K_per_cm3": 9.8e+20, "valence_top_at": "zone-boundary point k = (0.5, 0.5, 0)", "distance_to_the_next_valence_band_of_its_spin_eV": 0.0, "distance_to_the_valence_top_of_the_other_spin_eV": 0.07}, "ground_state": {"method": "r²SCAN+rVV10", "program": "dft", "energy_above_hull_meV_per_atom": 161, "magnetic_order": "ferrimagnetic", "kind_of_order_is_decided_in_this_method": false}, "notes_on_the_results": {"notes": ["Holes, whose edge lies at the zone-boundary point k = (0.5, 0.5, 0): 29.0 mₑ at 6° from [1−10], 66 at 18° from [11−1] and 150 at 14° from [111], with a harmonic mean of 53. Their density-of-states mass, that of one band with both spins which would hold as many carriers as all their valleys do, is 11.5 mₑ. At the edge's own wavevector, the next band of its spin lies 0.14 eV lower. Among the states within 0.1 eV of the edge, that vertical distance falls to zero. The other spin's edge lies about 0.07 eV lower.", "The gap of these bands, 1.39 eV, is well under HSE06's, 3.50, but HSE06 can overstate the gaps of such compounds, so either may be the nearer.", "The remaining notes are on the crystal's structure and ground state.", "The magnetic order is undecided, since the lowest states are too close to rank with confidence."]}, "run_times": {"this_property": ["r²SCAN+rVV10 single point with band energies, 5 runs (43 atoms, 120 k-points, spin-polarised): from 1.8 min (bands at 181 k-points) to 3.0 min (bands at 320 k-points) on 16 vCPUs (AMD EPYC), summing to 11 min.", "BoltzTraP2, band interpolation and Boltzmann transport (43 atoms, 11 bands, 520 irreducible k-points): 7 s on 4 vCPUs (AMD EPYC).", "Together these used 2.8 vCPU-hours."]}}